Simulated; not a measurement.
{"film": "amorphous TiSi₂O₆", "guest": "Ca", "charge": "+2", "method": "Plane-wave PAW DFT in our DFT code, at Γ, in fixed periodic cells with one added atom of the guest. Many starts were proposed by a learned potential, and r²SCAN found every structure here, with a cutoff of 330 eV, coarse grids and a held total spin. Energies are single points at those structures, with a free spin and the program's search for lower electronic states, in r²SCAN, r²SCAN+rVV10 and PBEsol at 570 eV, and in HSE06 and DD-PBE0 at 510 eV. (The cutoffs are smooth, and the program's warnings quote their upper ends, 10% higher.) Another method may prefer another site, spin or path than r²SCAN's. DD-PBE0 is PBE0 with 1/ε∞ of exact exchange, here 0.37. A full shell with a wide gap was tested for a magnetic state only in r²SCAN. There is no spin–orbit coupling, and no thermal or zero-point term. A cell's highest filled and lowest empty Kohn–Sham levels are given where they lie at the guest, shifted for its images, which can put them outside the gap.", "cells": "The film is modelled by 5 periodic cells, with no surface, which were chosen from 8 for a low energy and a wide gap. They were quenched from the melt, with springs to keep hot anions from pairing: 3 by the learned potential NEP89, under 1 GPa, at a median of about 10 K/ps and 2 by the learned potential PET-MAD-S 1.6 at a median of about 300 K/ps. The learned potential PET-MAD-S 1.6 then annealed each briefly and kept whichever of 210 or more local disturbances lowered it, and r²SCAN+rVV10 relaxed it to zero stress. This record uses 2 of them.", "check_against_measurements": "This film and charge haven't been checked. In the method's main check, which it missed, singly charged ions' barriers in SiO₂ and As₂Se₃ were about a quarter too low. Six looser comparisons were from 56% too low to 31% too high, and four disputed or doubtful measurements were missed by factors of 2 to 9.", "known_errors": "Cells' barriers scatter by a median 21% of their mean. A missed chain leaves a barrier too high, and a missed site too low. Searched twice as hard from another seed, 11 barriers under 2.8 eV moved by a mean of 7% (37% at worst). Higher ones are usually too high: 11 moved by a mean of 12% (39% at worst), mostly downwards. The RPA, at r²SCAN's structures, differed from 113 full shells' barriers by a mean of 4%, and VASP's r²SCAN from 14 barriers by 1%. In cells four times as large, 9 barriers at charge +1 moved by a mean of 1.4%, and 3 other saddles weren't found again. Real films have rarer and deeper traps, and other defects, than a few small cells do.", "film_alone": {"atoms_in_a_cell": {"O": 72, "Si": 24, "Ti": 12}, "density_g_per_cm3": 2.47, "r²SCAN_permittivity_at_Γ_as_a_median_of_three_cells": {"static": 5.7, "optical": 2.7}, "gap_at_Γ_eV": {"r²SCAN": 3.78, "r²SCAN+rVV10": 3.78, "PBEsol": 3.38, "HSE06": 5.08, "DD-PBE0": 7.1}}, "definitions": "A cell's barrier is the highest top on the lowest chain of hops found that takes the guest from its lowest site to a site at least 10 Å away, and counts from the lowest site. The search, in r²SCAN, pulled the guest from the low sites in many directions, ran elastic bands between some of them, converged the saddles that mattered, and relaxed to both sides of each. The other methods were run only at the first site and r²SCAN's one or two highest tops, so they can miss their own highest. It's that atom's own barrier, with no field and no other defect. The charge is the whole cell's, and the barrier has no correction for its images. The film's strain energy is that of its atoms as they stand, with the guest taken away, over the untouched film. Its lasting change compares the last site with the first, each emptied and relaxed. Two of the film's atoms count as bonded up to 0.33 Å over their covalent radii's sum, unless both are Si, Ge, B or P and they share two or more N, O or C neighbours. A bond is listed as broken or made only if their distance also changes by over 0.5 Å, and a metal's contacts with metals, Si or Ge aren't listed.", "this_charge's_mean_energy_over_the_stablest_at_mid-gap_eV": {"r²SCAN": 0.0, "HSE06": 0.0}, "mean_barrier_eV": {"r²SCAN": 1.36, "r²SCAN+rVV10": 1.38, "PBEsol": 1.32, "HSE06": 1.33, "DD-PBE0": 1.38}, "methods_spread_percent_of_r²SCAN's": 4, "methods_agree_on_the_cells'_order": true, "rates": {"about": "log₁₀ of the rate a second of such a move, from each method's mean barrier, with an assumed prefactor of 10¹³ a second, no field, and the film and the charge unchanged. An error of 0.2 eV is 1.5 powers of ten at 400 °C.", "100 °C": {"r²SCAN": -5.4, "r²SCAN+rVV10": -5.6, "PBEsol": -4.8, "HSE06": -5.0, "DD-PBE0": -5.6, "r²SCAN's_slowest_and_fastest_cells": [-7.2, -3.4]}, "400 °C": {"r²SCAN": 2.8, "r²SCAN+rVV10": 2.7, "PBEsol": 3.1, "HSE06": 3.0, "DD-PBE0": 2.7, "r²SCAN's_slowest_and_fastest_cells": [1.8, 3.9]}}, "by_cell": {"cell 1": {"search": "214 pulls and 15 bands met 73 sites and 24 converged saddles, in 6,739 force calls, of which the last 3,989 gained little or nothing.", "barrier_eV": {"r²SCAN": 1.5, "r²SCAN+rVV10": 1.53, "PBEsol": 1.53, "HSE06": 1.39, "DD-PBE0": 1.4}, "r²SCAN": {"lowest_site": {"film's_bonds_changed": {"broken": {"Ti–O": 1}, "made": {"Ti–O": 2}}, "neighbours_Å": "O 2.29, O 2.36, O 2.39, O 2.44, O 2.47, O 2.83", "guest's_Bader_charge_e": 1.67, "cell's_moment_μB": 0, "film's_strain_energy_eV": 1.88, "atoms_within_3.6_Å_of_the_guest_xyz": "O 1.72 0.50 1.43; O 0.98 -1.14 -1.81; O -1.50 -1.83 0.37; O 0.41 -1.43 1.94; O -1.86 1.30 -0.97; O 1.41 1.50 -1.95; Si 1.40 -0.51 2.86; O -1.93 2.09 1.53; Si -2.87 1.49 0.35; Ti -0.15 -3.07 1.24; O -1.73 -0.49 -2.84; Si 0.65 -2.75 -1.90; O 0.61 -3.33 -0.40; O -3.33 0.02 0.79; O 0.57 3.39 -0.32; Ti 1.62 0.07 -3.07; Si -2.12 1.06 -2.60; Si -3.09 -1.58 0.67; Si 1.87 2.84 -1.11"}, "highest_top": {"distance_from_the_lowest_site_Å": 10.5, "film's_bonds_changed_since_then": {"broken": {"Si–O": 1, "Ti–O": 1}}, "neighbours_Å": "O 2.34, O 2.38, O 2.43, O 2.44, O 2.77", "guest's_Bader_charge_e": 1.69, "cell's_moment_μB": 0, "film's_strain_energy_eV": 1.61, "atoms_within_3.6_Å_of_the_guest_xyz": "O 2.11 -0.93 0.43; O -0.45 1.48 1.80; O -1.49 -0.48 -1.85; O -2.22 1.01 0.01; O 1.37 -1.33 -2.00; Si -2.17 0.99 -1.63; Si 1.92 -2.13 -0.69; O 0.65 -2.98 -0.16; O -1.12 1.99 -2.31; Si 0.94 1.84 2.58; Ti -2.31 1.19 2.05; O 1.85 2.38 1.37; O 1.60 0.42 3.03; O -2.11 -0.42 2.77; Ti 2.58 -0.89 2.28"}, "hops": [{"top_eV": 0.88, "neighbours_at_the_top_Å": "O 2.24, O 2.31, O 2.33, O 2.42, O 2.80, O 2.83, O 2.98", "next_site_eV": 0.73, "neighbours_there_Å": "O 2.33, O 2.38, O 2.39, O 2.48, O 2.63, O 2.64, O 2.97", "guest_moves_Å": 2.9, "film's_largest_move_Å": 0.6, "lesser_sites_passed": 2}, {"top_eV": 1.27, "neighbours_at_the_top_Å": "O 2.31, O 2.32, O 2.34, O 2.73, O 2.87", "next_site_eV": 0.17, "neighbours_there_Å": "O 2.21, O 2.51, O 2.52, O 2.52, O 2.71, O 2.74, O 2.96", "guest_moves_Å": 5.1, "film's_largest_move_Å": 0.6, "lesser_sites_passed": 4}, {"top_eV": 1.12, "neighbours_at_the_top_Å": "O 2.24, O 2.25, O 2.45, O 2.55, O 2.88, O 2.94", "next_site_eV": 0.89, "neighbours_there_Å": "O 2.27, O 2.32, O 2.33, O 2.33, O 2.54, O 2.63", "guest_moves_Å": 2.7, "film's_largest_move_Å": 0.4}, {"top_eV": 1.33, "neighbours_at_the_top_Å": "O 2.21, O 2.24, O 2.28, O 2.62, O 2.99, O 3.00", "next_site_eV": 0.41, "neighbours_there_Å": "O 2.40, O 2.49, O 2.50, O 2.51, O 2.51, O 2.58, O 2.59", "guest_moves_Å": 3.3, "film's_largest_move_Å": 0.4}, {"top_eV": 1.5, "neighbours_at_the_top_Å": "O 2.34, O 2.38, O 2.43, O 2.44, O 2.77", "next_site_eV": 1.1, "neighbours_there_Å": "O 2.35, O 2.41, O 2.46, O 2.53, O 2.69, O 2.83", "guest_moves_Å": 3.8, "film's_largest_move_Å": 0.5}], "film's_bonds_changed_at_the_end": {"broken": {"Si–O": 1, "Ti–O": 1}}, "lasting_change_in_the_film_eV": 0.0}}, "cell 2": {"search": "198 pulls and 4 bands met 47 sites and 15 converged saddles, in 5,436 force calls, of which the last 3,612 gained little or nothing.", "barrier_eV": {"r²SCAN": 1.22, "r²SCAN+rVV10": 1.23, "PBEsol": 1.1, "HSE06": 1.28, "DD-PBE0": 1.35}, "r²SCAN": {"lowest_site": {"film's_bonds_changed": "none", "neighbours_Å": "O 2.41, O 2.41, O 2.42, O 2.43, O 2.49", "guest's_Bader_charge_e": 1.7, "cell's_moment_μB": 0, "film's_strain_energy_eV": 1.39, "atoms_within_3.6_Å_of_the_guest_xyz": "O -1.43 0.74 1.79; O 0.62 -2.32 -0.28; O -2.29 0.16 -0.76; O 0.26 -0.81 -2.27; O 1.26 2.10 -0.42; Si 0.91 -2.28 -1.89; Ti -2.95 0.97 0.76; O 0.85 2.29 2.11; O -0.07 -2.48 2.13; Si 0.07 -3.41 0.84; O 2.81 -1.08 1.84; Si 1.77 2.94 0.95"}, "highest_top": {"distance_from_the_lowest_site_Å": 8.1, "film's_bonds_changed_since_then": {"made": {"Ti–O": 2}}, "neighbours_Å": "O 2.17, O 2.43, O 2.44, O 2.54, O 2.57", "guest's_Bader_charge_e": 1.69, "cell's_moment_μB": 0, "film's_strain_energy_eV": 1.85, "atoms_within_3.6_Å_of_the_guest_xyz": "O -1.22 0.21 1.78; O 1.21 0.18 -2.10; O -0.50 -1.56 -1.81; O 1.51 2.03 -0.27; O -2.34 -1.04 -0.24; Si 2.37 1.09 -1.32; Si -2.14 -1.34 -1.80; Si 0.53 -1.02 -2.97; O 3.19 -0.06 -0.55; Ti -2.96 -0.54 1.42"}, "hops": [{"top_eV": 0.77, "neighbours_at_the_top_Å": "O 2.21, O 2.24, O 2.34, O 2.98", "next_site_eV": 0.52, "neighbours_there_Å": "O 2.29, O 2.33, O 2.43, O 2.57, O 2.63, O 2.88", "guest_moves_Å": 2.5, "film's_largest_move_Å": 0.3}, {"top_eV": 1.15, "neighbours_at_the_top_Å": "O 2.25, O 2.28, O 2.38, O 2.94", "next_site_eV": 0.39, "neighbours_there_Å": "O 2.32, O 2.37, O 2.42, O 2.50, O 2.71, O 2.89", "guest_moves_Å": 4.7, "film's_largest_move_Å": 0.6, "lesser_sites_passed": 1}, {"top_eV": 0.52, "neighbours_at_the_top_Å": "O 2.25, O 2.31, O 2.46, O 2.47", "next_site_eV": 0.11, "neighbours_there_Å": "O 2.37, O 2.45, O 2.45, O 2.48, O 2.54", "guest_moves_Å": 2.8, "film's_largest_move_Å": 1.0}, {"top_eV": 1.22, "neighbours_at_the_top_Å": "O 2.17, O 2.43, O 2.44, O 2.54, O 2.57", "next_site_eV": 0.56, "neighbours_there_Å": "O 2.25, O 2.40, O 2.49, O 2.65, O 2.82", "guest_moves_Å": 6.1, "film's_largest_move_Å": 0.6, "lesser_sites_passed": 2}], "film's_bonds_changed_at_the_end": {"made": {"Ti–O": 2}}, "lasting_change_in_the_film_eV": 0.0}}}, "run_times": ["further relaxations at one charge, in r²SCAN at the searches' cutoff, in our DFT code, 2 runs (109 atoms): 60 to 63 s each on one H100.", "a stretch of the search for hops, in r²SCAN at the searches' cutoff, in our DFT code, 2 runs (109 atoms): 599 to 766 s each on one H100.", "bands that could complete a lower chain, in r²SCAN at the searches' cutoff, in our DFT code (109 atoms): 42 s on one H100.", "single points in r²SCAN, with the search for lower states, in our DFT code, 7 runs (108 to 109 atoms): 196 to 490 s each on 8 vCPUs (AMD EPYC 9755).", "single points in r²SCAN, then r²SCAN+rVV10, then PBEsol, with the search for lower states, in our DFT code, 6 runs (109 atoms): 136 to 290 s each on 8 vCPUs (AMD EPYC 9755).", "single points in HSE06, then DD-PBE0, with the search for lower states, in our DFT code, 6 runs (109 atoms): 16 to 27 s each on one H100.", "relaxations of the film with the guest taken out, in r²SCAN at the searches' cutoff, in our DFT code, 2 runs (108 atoms): 320 to 343 s each on 4 vCPUs (AMD EPYC 9755)."]}